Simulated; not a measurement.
{"formula": "ZrVSi2O7", "space_group": "C2", "property": "relaxed structure and formation energy", "method": {"name": "r²SCAN+U (U = 1 eV on V)", "program": "dft", "known_error": "On oxides and halides with a U in our tests, it missed measured formation enthalpies by 0.03 eV per atom and volumes by 1% on average. Its competing phases and elements may have used any of our builds. Put on one zero, their energies agreed within 0.13 meV per atom in nine of ten, but about one magnetic run in fifty ended in another state."}, "notes": ["A learned potential took the relaxation's first steps, and DFT finished it. No distortion of lower symmetry was looked for, except any that an order of spins or orbitals brings, so the crystal may be unstable against one.", "The hull is built from a list of measured and predicted phases of these elements, in the same method. Most of those were relaxed by a learned potential and then loosely by DFT, which in a few left the potential's cell as it was.", "The energies of the metals with a U, and of O₂, F₂ and Cl₂, each have a shift that is fitted to measured formation enthalpies.", "A label such as O1 counts that element's sites, in the structure's order.", "Our list of phases has no other structure of this formula, so none was compared.", "Its gap is called direct or indirect in the zone of the magnetic cell, which is twice as large as the crystal's primitive cell and folds its bands.", "In our tests on oxides, the gap in r²SCAN with a U missed measured ones by 0.5 eV on average, and was about as often too wide as too narrow.", "r²SCAN+U can choose the wrong magnetic order, or give one to a crystal that really has none."], "structure": {"cell": {"a": 6.561, "b": 8.528, "c": 4.719, "beta": 102.06}, "sites": [["Zr", "2a", 0, 0, 0], ["V", "2a", 0, 0.3752, 0], ["Si", "4c", 0.222, 0.6867, 0.4086], ["O", "2b", 0, 0.6827, 0.5], ["O", "4c", 0.112, 0.1853, 0.2823], ["O", "4c", 0.227, 0.8448, 0.2134], ["O", "4c", 0.2462, 0.5317, 0.2172]], "relaxed_in": "r²SCAN+U (U = 1 eV on V)", "before_relaxation": {"source": "a calculated one from the Open Quantum Materials Database", "space_group": "C2", "cell": {"a": 6.623, "b": 8.58, "c": 4.709, "beta": 101.85}, "sites": [["Zr", "2a", 0, 0, 0], ["V", "2a", 0, 0.378, 0], ["Si", "4c", 0.2216, 0.6871, 0.4091], ["O", "2b", 0, 0.6791, 0.5], ["O", "4c", 0.1118, 0.1863, 0.2826], ["O", "4c", 0.2252, 0.8458, 0.2144], ["O", "4c", 0.2468, 0.5321, 0.217]]}}, "values": {"formation_energy_eV_per_atom": -3.123, "energy_above_hull_meV_per_atom": 53, "band_gap_eV": 2.1, "gap_is_direct": false, "least_direct_gap_eV": 2.12, "density_g_per_cm3": 3.99, "volume_Å3_per_atom": 11.74, "magnetic_order": "antiferromagnetic", "kind_of_order_is_decided_in_this_method": true, "net_moment_μB_per_formula_unit": 0.0, "dimensions_of_bonding": 3, "is_polar": true, "nearest_neighbours_Å": {"Si–O": 1.6, "Zr–O": 2.09, "V–O": 2.13}, "neighbours": {"Zr": "6 O (2 at 2.09, 2 at 2.10 and 2 at 2.15 Å)", "V": "6 O (2 at 2.13, 2 at 2.18 and 2 at 2.25 Å)", "Si": "4 O (1 at 1.60, 2 at 1.63 and 1 at 1.64 Å) [SiO₄ tetrahedron, angles 104 to 115°]", "O1": "2 Si at 1.60 Å (178° apart)", "O2, O3 and O4": "1 Si at 1.63 to 1.64 Å, 1 Zr at 2.09 to 2.15 Å and 1 V at 2.13 to 2.25 Å"}, "shortest_distances_of_other_pairs_Å": {"Zr–V": 3.2, "Si–Si": 3.21, "Zr–Si": 3.32, "V–Si": 3.33}, "lowest_mixture_of_other_formulas": [{"formula": "ZrSiO4", "space_group": "I4_1/amd", "share_of_atoms": 0.545, "formation_energy_eV_per_atom": -3.521, "structure_is_from": "the Materials Project"}, {"formula": "V2SiO4", "space_group": "Fd-3m", "share_of_atoms": 0.318, "formation_energy_eV_per_atom": -2.609, "structure_is_from": "the Materials Project"}, {"formula": "SiO2", "space_group": "P3_221", "share_of_atoms": 0.136, "formation_energy_eV_per_atom": -3.12, "structure_is_from": "the Materials Project"}], "energy_above_that_mixture_meV_per_atom": 53}, "notes_on_the_results": {"notes": ["Through its 6 O, Zr shares edges with 3 V, and corners with 6 Si. Through its 6 O, V shares edges with 3 Zr, and corners with 6 Si. Through its 4 O, Si shares corners with 3 Zr, 3 V and 1 Si (Si–O–Si 178°).", "The formation energy is relative to ω-Zr (not its usual form), V's fitted energy, diamond Si and O₂'s fitted energy.", "Occupations of the d shells' natural orbitals, out of 1 for each spin, with U = 1 eV on V: V, majority 0.99 × 2, 0.97, 0.13, 0.11 and minority 0.11, 0.10, 0.04 × 2, 0.03."]}, "run_times": {"relaxation_and_ground_state": ["The learned potential PET-OMat, first guess at the structure, which DFT may not use (11 atoms): 14 s on 4 vCPUs (AMD EPYC).", "r²SCAN+U single point, 7 runs: from 12 s (11 atoms, 48 k-points, light settings) to 27 s (22 atoms, 24 k-points, spin-polarised, light settings) on 4 vCPUs (AMD EPYC), summing to 2.3 min.", "r²SCAN+U single point, 5 runs (spin-polarised): from 11 s (22 atoms, 32 k-points, light settings) to 39 s (22 atoms, 180 k-points) on 16 vCPUs, summing to 1.8 min.", "r²SCAN+U relaxation (11 atoms, 80 k-points, spin-polarised, 7 steps): 18 s on 16 vCPUs (AMD EPYC).", "r²SCAN+U single point with band energies, 2 runs (22 atoms, 180 k-points, spin-polarised): 32 s (bands at 15 k-points) and 42 s (bands at 107 k-points) on 16 vCPUs (AMD EPYC).", "Together these used 63 vCPU-minutes."]}}